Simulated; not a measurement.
{"formula": "KBaPb4", "space_group": "F-43m", "property": "electric field gradients and quadrupole couplings", "method": {"name": "r²SCAN", "program": "dft", "known_error": "In our tests on 74 crystals, 83 quadrupole couplings of various elements lay typically 10% from the measured ones, and within 25% four times in five, though small ones can be far off."}, "notes": ["The gradients are for atoms at rest. Vzz is the tensor's principal value of largest size.", "Spin–orbit coupling is left out, which can move the gradients at and beside Pb. In our tests it moved some heavy elements' by next to nothing, and Bi's in Bi₂Se₃ by over half.", "We haven't compared a gradient at Pb with measurement, so the known error doesn't cover it."], "values": {"sites": {"K": {"Vzz_1e21_V_per_m2": 0.0}, "Ba": {"Vzz_1e21_V_per_m2": 0.0}, "Pb": {"Vzz_1e21_V_per_m2": 27.1, "asymmetry": 0.0, "Vzz_axis": "along ⟨111⟩"}}}, "structure": {"cell": {"a": 9.472}, "sites": [["K", "4a", 0, 0, 0], ["Ba", "4c", 0.25, 0.25, 0.25], ["Pb", "16e", 0.6244, 0.6244, 0.6244]], "relaxed_in": "r²SCAN", "starting_structure": "a calculated one from the Alexandria database"}, "ground_state": {"method": "r²SCAN", "program": "dft", "energy_above_hull_meV_per_atom": 27, "magnetic_order": "none"}, "notes_on_the_results": {"notes": ["Among the atoms of Pb, Vzz lies along 4 different directions.", "By Löwdin's projections, Pb's p orbital along the axis of Vzz holds 0.70 electrons, and the two across it 0.93 each on average. These counts move charge from anions to cations, so they compare only between sites with like neighbours, and to about 0.03 electron. In our tests such counts followed large changes of a gradient, but not always those of about 10%."]}, "run_times": {"this_property": ["r²SCAN single point with electric field gradients, 2 runs (6 atoms): 8 s (1,024 k-points) and 11 s (12×12×12 k-mesh) on 4 vCPUs (AMD EPYC).", "r²SCAN single point (6 atoms, 432 k-points): 5 s on 4 vCPUs (AMD EPYC).", "Together these used 96 vCPU-seconds."]}}